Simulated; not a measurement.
{"formula": "FeSnCl4", "space_group": "P2_1/c", "property": "magnetic ground state among collinear orders", "method": {"name": "r²SCAN+U+rVV10 (U = 2.5 eV on Fe)", "program": "dft", "known_error": "On oxides and halides with a U in our tests, it told rightly whether a magnet has a net moment or is an antiferromagnet in 158 of 184, missed measured ordered moments by 0.3 μB on average, and gave an order to 10 of 11 that really have none. Its competing phases and elements may have used any of our builds. Put on one zero, their energies agreed within 0.13 meV per atom in nine of ten, but about one magnetic run in fifty ended in another state."}, "notes": ["The moments are spins alone, and a site's is that within a sphere whose radius is about 0.4 of its atom's shortest bond.", "A label such as Cl2 counts that element's sites, in the structure's order.", "The values with spin–orbit coupling rest on a further run, with no atom moved and the spins started along c. All the others leave it out.", "In our tests on five chlorides and bromides, the gap in r²SCAN with a U was up to 1.5 eV too narrow."], "caution": "Some of these results are doubtful; see the notes after them.", "values": {"magnetic_order": "antiferromagnetic", "kind_of_order_is_decided_in_this_method": false, "net_moment_μB_per_formula_unit": 0.0, "site_moments_μB": {"Fe": [3.57, -3.57], "Cl2": [0.05, -0.05], "Cl4": [0.07, -0.07]}, "with_spin_orbit": {"sizes_of_spin_moments_μB": {"Fe": 3.57}}, "without_it_on_the_same_k_points": {"sizes_of_spin_moments_μB": {"Fe": 3.57}}, "list_of_orders_from_another_structure_or_filling": [{"order": "spins opposed in none of the Fe–Fe pairs at 3.62 Å, all at 6.46 Å and half at 7.25 Å", "energy_meV_per_magnetic_atom": -0.6}, {"order": "parallel spins", "energy_meV_per_magnetic_atom": 0}, {"order": "the ground state's order (spins opposed in none of the Fe–Fe pairs at 3.62 Å, none at 6.46 Å and all at 7.25 Å)", "energy_meV_per_magnetic_atom": 0.4}, {"order": "spins opposed in half of the Fe–Fe pairs at 3.62 Å, none at 6.46 Å and half at 7.25 Å", "energy_meV_per_magnetic_atom": 1.6}, {"order": "spins opposed in all of the Fe–Fe pairs at 3.62 Å, all at 6.46 Å and half at 7.25 Å", "energy_meV_per_magnetic_atom": 2.5}]}, "structure": {"cell": {"a": 6.462, "b": 6.098, "c": 15.974, "beta": 107}, "sites": [["Fe", "4e", 0.0922, -0.2397, 0.0636], ["Sn", "4e", 0.34, 0.7791, 0.8271], ["Cl", "4e", -0.0515, 0.4213, 0.3009], ["Cl", "4e", 0.1228, 0.5679, -0.073], ["Cl", "4e", 0.4449, 0.6072, 0.1623], ["Cl", "4e", 0.2609, 0.0708, 0.0206]], "relaxed_in": "r²SCAN+U+rVV10 (U = 2.5 eV on Fe)", "starting_structure": "a calculated one from the Alexandria database"}, "ground_state": {"method": "r²SCAN+U+rVV10", "program": "dft", "energy_above_hull_meV_per_atom": 26}, "notes_on_the_results": {"notes": ["By their coarse meshes of k-points, the list's energies can be several meV off.", "The runs in the list of orders had another structure, spin state or filling of the orbitals than the ground state, so their energies don't measure the coupling of its spins.", "The crystal's relaxation moved far from the starting structure.", "The magnetic order is undecided, since the lowest states are too close to rank with confidence. One of them has a net moment of 4.0 μB per formula unit, and the values are for another. Spins are parallel out to 6.95 Å, and opposed in all of the Fe–Fe pairs at 7.09 Å and in all at 7.36 Å. The spins form alternating (1 0 −1) layers, 3.2 Å apart.", "This is the lowest state found from 23 collinear starts. The list's distances and energies, per Fe, are from rougher runs with fewer k-points, on one structure from earlier in the search, far from the final one. With the two compared states relaxed and with the full k-points, this state lies 0.4 meV per Fe below parallel spins. The order that is lowest in the list ends 57 meV per Fe above this one. It seems to lack the change of structure that this one has. So that difference may be no coupling of the spins, and the pattern of the opposed spins is in doubt. The gap depends on the order: in r²SCAN+U+rVV10 and on the same k-points, another state, with a net moment of 4.0 μB per formula unit, has a gap that is 0.10 eV narrower. In the rougher runs, an opposed order at −0.6 meV per Fe has a gap in r²SCAN+U+rVV10 that is 0.18 eV wider than parallel spins'. The list leaves out further states, from +2.8 up.", "Parallel spins gain 57 meV per Fe by a distortion that changes the crystal's symmetry, to which an opposed order led, and the comparison allows for that.", "The electrons with a U may settle in several states, and this is the lowest that a search found in this cell. The orbitals with a U have less symmetry than the starting structure, and the atoms were free to follow."]}}